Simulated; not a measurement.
{"material": "amorphous SiO₂/largely crystalline HfO₂ with an oxide layer of 75% Al and 25% W", "family": "dipole layers between amorphous silica and largely crystalline hafnia", "design": {"dopant": "W", "codopant": "Al", "share": 75}, "added_cations_1e14_per_cm2": {"Al": 5.44, "W": 1.81}, "method": "Learned potentials made this structure. NEP89 quenched the two films, and PET-MAD relaxed them, and then, with every mass set to 25 u, melted the middle of the stack at 5000 K, held it at 3200 K for 4.5 ps, cooled it to 1400 K in 9 ps and then to 100 K, and relaxed it. r²SCAN at 500 eV (PAW, Γ point, dipole correction) then relaxed it for up to 12 steps, towards 0.12 eV/Å. Atoms tagged 0 stayed where the potentials put them, and those tagged 2 moved as one body. The undoped stacks' and crystalline oxides' values were calculated beforehand in the DFT code, with the same PAW files. A threshold shift is the vacuum step of a blank, which is the same stack with a layer of HfO₂, less this stack's.", "check_against_measurements": "This method missed its check: for six elements, differences between mean shifts were 0.32 V off, where 0.25 was allowed and predicting no change gives 0.44. That supports a large change's direction, and not its size. The other quantities are unchecked. Measured with Al alone, in other stacks: +40 mV for each 10¹⁴/cm² (Suarez-Segovia et al., IEEE Electron Device Letters), and +0.12 V for 0.56 nm of its oxide (Zheng et al., IEEE Transactions on Electron Devices, 2022). No measured shift was compared for W.", "limits": "There is no silicon channel, gate metal or fixed charge, and the layer was put at the interface by hand. The potentials have no explicit long-range electrostatics. PET-MAD's energies favour large dipoles more than r²SCAN's do, so it probably exaggerates differences between layers. The slab's free faces can set its gap. The melt's height is fixed by an assumed volume for each oxide, which the added thickness mostly repeats.", "note": "This is one small glass. Its step scatters from glass to glass by 0.6 to 1.2 V, depending on the layer, so only the mean of many is a prediction. A state's shares are as the DFT code divides it among the atoms, and another division would give other shares.", "zero_of_the_shifts": "The blank only adds HfO₂ to HfO₂, which should shift nothing, yet its vacuum step lies 0.26 ± 0.05 V from that of the stack with no layer, for an unknown cause. So the zero of these shifts is unsure by about that much, and those from the blank were mostly more negative than the measured ones.", "threshold_shift_of_all_cells_V": {"mean": 0.065, "standard_error": 0.077, "cells": 125, "mean_from_the_stack_with_no_layer": 0.329}, "r2SCAN": {"vacuum_step_hafnia_less_silica_eV": -1.552, "slab_gap_eV": 3.498, "highest_filled_state_shares": {"O": 0.96, "Si": 0.0, "Hf": 0.04, "W": 0.0, "Al": 0.0}, "lowest_empty_state_shares": {"O": 0.38, "Si": 0.0, "Hf": 0.06, "W": 0.55, "Al": 0.01}, "threshold_shift_V": 0.187, "largest_force_left_eV_per_angstrom": 0.071, "dopants": {"Al": {"effective_coordination_number": 4.33, "oxygen_bond_angstrom": 1.813, "share_of_its_oxygens_on_Si": 0.3, "share_of_its_oxygens_on_Hf": 0.55}, "W": {"effective_coordination_number": 4.67, "oxygen_bond_angstrom": 1.838, "share_of_its_oxygens_on_Si": 0.1, "share_of_its_oxygens_on_Hf": 0.6}}, "Si_O_Si_bridges": 44, "oxygens_on_one_Si": 8, "O_O_bonds": 0}, "structure_from_the_learned_potentials": {"cell_angstrom": [10.5, 10.5, 29.0], "elements": "O O O O O Si Si O Si Si Si Si O O O O O O Si O O O Si O Si Si O Si Si O O O O O O Si O O O O Si O O O O Si Si Si O O O Si Si Si O O O O O O O Si O O O Si O O Si Si O O Hf O O O Hf Hf O O O O Hf O O Hf O O Hf O Hf O O O Hf O O O O O Hf Hf O O O O O O O Hf O O O O O O O Hf Hf Hf Hf O O O O O Hf O O Hf Hf O O Hf Hf O O Hf Hf O Hf Hf O O W Al W O Al O O Al O O O Al O O O Al O Al O O O O O", "tags": "00011101110100101100001110110011101000110001010010101100001001111000111112211211212111211122221112222112222221121112112221112222221211211211122111111111111111111111111", "positions_angstrom": [[0.65, 7.372, 8.594], [7.923, 1.244, 8.822], [8.606, 9.774, 5.809], [8.989, 4.961, 14.514], [2.669, 0.16, 11.082], [8.119, 6.654, 9.904], [7.054, 9.508, 6.252], [7.086, 6.677, 11.126], [8.218, 2.792, 9.104], [5.141, 5.403, 12.328], [3.577, 5.791, 7.184], [2.889, 8.969, 14.982], [9.646, 9.429, 8.117], [1.666, 3.479, 5.257], [8.918, 8.044, 10.045], [0.365, 2.667, 7.356], [0.239, 4.062, 11.768], [1.565, 6.017, 10.765], [6.63, 6.561, 6.987], [2.725, 1.775, 6.879], [2.504, 6.864, 6.585], [7.392, 6.573, 8.432], [3.296, 0.287, 12.552], [0.448, 1.406, 11.323], [7.08, 3.019, 11.717], [6.426, 0.661, 8.56], [5.708, 0.372, 9.976], [10.012, 2.734, 11.261], [10.016, 9.482, 6.549], [9.395, 3.806, 5.485], [9.692, 2.876, 9.701], [5.61, 6.783, 13.17], [7.076, 9.459, 11.878], [0.58, 0.2, 6.366], [6.354, 1.645, 12.128], [1.262, 1.297, 7.369], [8.175, 3.65, 7.798], [7.003, 2.709, 5.558], [7.063, 3.318, 10.116], [4.35, 5.785, 10.924], [0.353, 3.848, 6.209], [1.536, 0.612, 8.797], [5.041, 6.431, 7.276], [4.769, 10.187, 12.429], [3.737, 4.37, 6.439], [0.079, 5.625, 11.338], [5.783, 1.675, 5.868], [3.136, 2.977, 5.874], [8.628, 2.695, 12.099], [4.432, 2.27, 5.14], [2.574, 9.796, 13.609], [7.929, 3.869, 6.211], [2.917, 5.257, 10.28], [1.252, 0.324, 10.375], [6.676, 9.743, 7.825], [6.801, 7.912, 6.082], [5.627, 1.62, 7.502], [6.175, 0.134, 5.426], [10.274, 6.568, 12.594], [0.434, 5.36, 6.826], [0.163, 8.031, 6.132], [10.238, 8.534, 9.302], [0.527, 9.39, 10.408], [3.995, 4.581, 13.192], [9.349, 5.598, 10.225], [0.928, 6.899, 7.038], [2.892, 5.455, 8.616], [7.207, 5.324, 6.1], [6.054, 0.144, 11.567], [2.952, 3.444, 12.668], [2.8, 3.757, 11.046], [6.26, 5.639, 15.652], [0.202, 8.427, 17.178], [1.52, 0.146, 21.847], [10.264, 8.251, 23.857], [6.879, 9.2, 19.794], [6.738, 7.626, 18.425], [3.267, 1.562, 22.33], [1.685, 3.609, 13.762], [10.377, 9.362, 19.11], [6.768, 0.192, 23.801], [8.388, 8.517, 17.675], [10.265, 6.811, 22.333], [6.973, 3.992, 19.721], [4.909, 6.441, 18.297], [8.684, 5.213, 19.778], [5.016, 7.925, 22.043], [3.204, 6.599, 20.183], [3.282, 7.847, 18.606], [3.352, 1.405, 20.037], [5.016, 9.399, 23.432], [8.527, 5.397, 21.847], [3.266, 0.193, 23.803], [8.513, 7.923, 22.045], [8.36, 1.062, 16.047], [1.365, 1.376, 15.584], [9.439, 2.067, 14.573], [6.762, 8.251, 23.86], [5.016, 2.677, 22.04], [6.768, 5.442, 23.802], [5.017, 4.148, 23.43], [6.69, 2.381, 18.498], [6.365, 8.322, 15.984], [10.269, 5.442, 23.807], [3.267, 5.444, 23.805], [3.267, 8.253, 23.857], [8.528, 0.145, 21.847], [1.519, 5.396, 21.848], [10.269, 0.191, 23.805], [7.951, 4.912, 16.158], [8.333, 1.015, 18.095], [8.517, 2.674, 22.045], [4.898, 3.427, 18.503], [10.285, 4.149, 19.492], [2.002, 9.7, 17.815], [1.516, 7.924, 22.046], [10.206, 6.579, 20.242], [1.354, 5.403, 19.665], [3.265, 6.813, 22.332], [6.764, 6.812, 22.333], [1.517, 9.398, 23.432], [6.725, 1.262, 20.216], [6.765, 6.538, 20.179], [7.581, 3.03, 16.724], [5.021, 0.15, 21.846], [10.268, 3.001, 23.854], [8.517, 9.397, 23.432], [6.765, 3.003, 23.856], [1.519, 2.674, 22.043], [1.519, 4.147, 23.432], [8.688, 10.332, 19.677], [3.269, 3.002, 23.856], [5.014, 8.92, 18.06], [1.471, 0.109, 19.696], [6.766, 1.564, 22.331], [9.363, 9.861, 15.845], [8.056, 5.898, 17.951], [8.52, 4.148, 23.431], [5.121, 10.325, 19.748], [10.235, 1.099, 20.278], [5.061, 5.071, 19.77], [10.268, 1.561, 22.33], [5.018, 5.398, 21.846], [0.151, 3.785, 16.346], [0.514, 2.823, 14.978], [5.476, 7.044, 15.0], [3.003, 2.871, 18.574], [3.718, 10.141, 15.905], [9.431, 6.593, 14.096], [8.047, 7.763, 13.929], [1.558, 1.61, 18.304], [7.042, 7.82, 12.446], [5.491, 0.776, 17.986], [1.43, 7.038, 18.17], [3.86, 7.694, 15.041], [2.468, 0.683, 16.828], [3.319, 1.883, 12.92], [2.081, 4.282, 17.992], [6.658, 0.366, 15.614], [5.436, 10.007, 16.575], [6.362, 4.316, 12.35], [8.206, 8.457, 15.722], [3.284, 9.304, 19.985], [3.546, 2.107, 16.99], [3.191, 4.081, 20.118], [1.468, 8.589, 15.624], [9.58, 7.204, 15.817]]}, "structure_after_r2SCAN": {"cell_angstrom": [10.5, 10.5, 29.0], "elements": "O O O O O Si Si O Si Si Si Si O O O O O O Si O O O Si O Si Si O Si Si O O O O O O Si O O O O Si O O O O Si Si Si O O O Si Si Si O O O O O O O Si O O O Si O O Si Si O O Hf O O O Hf Hf O O O O Hf O O Hf O O Hf O Hf O O O Hf O O O O O Hf Hf O O O O O O O Hf O O O O O O O Hf Hf Hf Hf O O O O O Hf O O Hf Hf O O Hf Hf O O Hf Hf O Hf Hf O O W Al W O Al O O Al O O O Al O O O Al O Al O O O O O", "tags": "00011101110100101100001110110011101000110001010010101100001001111000111112211211212111211122221112222112222221121112112221112222221211211211122111111111111111111111111", "positions_angstrom": [[0.65, 7.372, 8.594], [7.923, 1.244, 8.822], [8.606, 9.774, 5.809], [8.855, 4.941, 14.368], [2.698, 0.208, 11.018], [8.134, 6.646, 9.885], [7.054, 9.508, 6.252], [7.092, 6.66, 11.094], [8.214, 2.792, 9.097], [5.107, 5.392, 12.288], [3.577, 5.791, 7.184], [2.768, 8.916, 14.828], [9.646, 9.429, 8.117], [1.666, 3.479, 5.257], [8.936, 8.033, 10.049], [0.365, 2.667, 7.356], [0.225, 4.056, 11.75], [1.562, 6.007, 10.76], [6.63, 6.561, 6.987], [2.725, 1.775, 6.879], [2.504, 6.864, 6.585], [7.392, 6.573, 8.432], [3.281, 0.297, 12.504], [0.441, 1.406, 11.32], [7.059, 3.032, 11.684], [6.426, 0.661, 8.56], [5.68, 0.395, 9.963], [10.003, 2.73, 11.233], [10.016, 9.482, 6.549], [9.395, 3.806, 5.485], [9.694, 2.87, 9.678], [5.543, 6.802, 13.078], [7.048, 9.468, 11.82], [0.58, 0.2, 6.366], [6.339, 1.658, 12.109], [1.262, 1.297, 7.369], [8.175, 3.65, 7.798], [7.003, 2.709, 5.558], [7.045, 3.329, 10.087], [4.333, 5.773, 10.887], [0.353, 3.848, 6.209], [1.536, 0.612, 8.797], [5.041, 6.431, 7.276], [4.758, 10.201, 12.432], [3.737, 4.37, 6.439], [0.071, 5.615, 11.31], [5.783, 1.675, 5.868], [3.136, 2.977, 5.874], [8.606, 2.713, 12.047], [4.432, 2.27, 5.14], [2.491, 9.765, 13.468], [7.929, 3.869, 6.211], [2.902, 5.24, 10.263], [1.252, 0.331, 10.367], [6.676, 9.743, 7.825], [6.801, 7.912, 6.082], [5.627, 1.62, 7.502], [6.175, 0.134, 5.426], [10.256, 6.566, 12.553], [0.434, 5.36, 6.826], [0.163, 8.031, 6.132], [10.247, 8.538, 9.302], [0.537, 9.393, 10.409], [3.968, 4.579, 13.168], [9.354, 5.58, 10.189], [0.928, 6.899, 7.038], [2.892, 5.455, 8.616], [7.207, 5.324, 6.1], [6.03, 0.161, 11.548], [2.925, 3.438, 12.651], [2.784, 3.742, 11.026], [6.098, 5.568, 15.486], [0.088, 8.379, 17.009], [1.362, 0.062, 21.639], [10.106, 8.167, 23.649], [6.713, 9.132, 19.628], [6.588, 7.576, 18.247], [3.109, 1.478, 22.123], [1.653, 3.593, 13.73], [10.259, 9.285, 18.932], [6.61, 0.108, 23.594], [8.242, 8.497, 17.559], [10.107, 6.727, 22.126], [6.833, 3.923, 19.515], [4.762, 6.376, 18.091], [8.535, 5.143, 19.572], [4.858, 7.841, 21.836], [3.061, 6.511, 19.974], [3.145, 7.779, 18.414], [3.213, 1.33, 19.839], [4.858, 9.315, 23.224], [8.369, 5.313, 21.64], [3.108, 0.109, 23.596], [8.355, 7.839, 21.838], [8.227, 1.022, 15.852], [1.239, 1.284, 15.422], [9.366, 2.0, 14.4], [6.604, 8.167, 23.652], [4.858, 2.593, 21.832], [6.61, 5.358, 23.595], [4.858, 4.064, 23.223], [6.537, 2.319, 18.303], [6.25, 8.254, 15.866], [10.111, 5.358, 23.599], [3.108, 5.36, 23.597], [3.109, 8.169, 23.65], [8.369, 0.061, 21.64], [1.361, 5.312, 21.64], [10.11, 0.107, 23.597], [7.787, 4.847, 15.983], [8.173, 0.946, 17.896], [8.359, 2.59, 21.837], [4.751, 3.373, 18.317], [10.135, 4.087, 19.272], [1.883, 9.649, 17.636], [1.358, 7.84, 21.839], [10.053, 6.51, 20.029], [1.2, 5.343, 19.454], [3.107, 6.729, 22.125], [6.606, 6.728, 22.126], [1.359, 9.314, 23.225], [6.563, 1.195, 20.012], [6.602, 6.463, 19.983], [7.433, 2.958, 16.528], [4.863, 0.066, 21.639], [10.11, 2.917, 23.647], [8.359, 9.313, 23.225], [6.607, 2.919, 23.648], [1.361, 2.59, 21.835], [1.361, 4.063, 23.224], [8.535, 10.236, 19.453], [3.111, 2.918, 23.649], [4.867, 8.863, 17.882], [1.32, 0.042, 19.507], [6.608, 1.48, 22.124], [9.248, 9.827, 15.732], [7.894, 5.85, 17.758], [8.362, 4.064, 23.224], [4.966, 10.26, 19.554], [10.073, 1.011, 20.067], [4.911, 5.012, 19.566], [10.11, 1.477, 22.123], [4.86, 5.314, 21.638], [-0.018, 3.693, 16.225], [0.419, 2.765, 14.857], [5.342, 7.004, 14.891], [2.853, 2.809, 18.385], [3.598, 10.083, 15.749], [9.339, 6.571, 14.004], [7.98, 7.762, 13.842], [1.411, 1.556, 18.128], [6.984, 7.829, 12.37], [5.336, 0.721, 17.786], [1.305, 6.967, 17.976], [3.729, 7.635, 14.917], [2.351, 0.629, 16.654], [3.306, 1.88, 12.908], [1.947, 4.226, 17.78], [6.546, 0.272, 15.433], [5.308, 9.955, 16.408], [6.337, 4.322, 12.326], [8.088, 8.433, 15.606], [3.136, 9.219, 19.807], [3.398, 2.077, 16.787], [3.032, 3.991, 19.93], [1.338, 8.543, 15.443], [9.465, 7.159, 15.721]]}, "run_times": ["melt and quench of 2 cells with the learned potential PET-MAD, 64 runs (167 atoms): 2,477 to 5,431 s each on 4 vCPUs (AMD EPYC, Intel Xeon).", "r²SCAN relaxation, 128 runs (167 atoms): 90 to 1,024 s each on 16 vCPUs (AMD EPYC, Intel Xeon).", "HSE06 single point, 4 runs (167 atoms): 403 to 511 s each on 16 vCPUs (AMD EPYC)."]}